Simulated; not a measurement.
{"formula": "Hf5Si3N", "space_group": "P6_3/mcm", "property": "optical response and colour of a metal", "method": {"name": "r²SCAN", "program": "dft", "known_error": "In our tests on 21 metals, its reflectance near 633 nm missed the measured one by 4 percentage points in the median, but by 19 to 28 in copper, TiN and AuAl₂, and in an earlier test by 38 in VN."}, "notes": ["The spectrum is that of independent particles, without local fields or spin–orbit coupling. The free electrons' damping isn't calculated, but taken as 0.1 eV. The transitions between bands are smeared by 0.1 eV, and their lifetimes, which would smooth peaks and dips, are left out.", "A reflectance is a flat surface's at normal incidence, and the colour is that of its mirror reflection in daylight. They and ε are means over polarisations. The film is free-standing and has that mean ε, and the sunlight is AM1.5G. The sphere is far smaller than the wavelength, and a value for a range is a mean over photon energy.", "The lowest plasmon is taken as the first energy at which ε₁ rises through zero with an ε₂ under 2, or under 5 if that zero is sharp. The strongest peak of energy loss can lie far higher. Over 8 eV ε₁ often grazes zero, so the plasmon can be many eV wide, and another zero could have counted. Its energy hasn't been tested against measurement."], "values": {"unscreened_plasma_energy_of_free_electrons_eV": 2.85, "least_unscreened_plasma_energy_over_polarisations_eV": 2.4, "polarisation_of_plasmon_and_onset": "along c", "lowest_plasmon_eV": 19.25, "interband_onset_eV": null, "reflectance_percent": {"450 nm": 47, "550 nm": 47, "633 nm": 47, "650 nm": 47}, "permittivity_at_633_nm": {"ε1": 8.1, "ε2": 18}, "interband_ε2": {"0.5 eV": 46, "0.75 eV": 34, "1 eV": 27, "1.25 eV": 21, "1.5 eV": 18, "2 eV": 18, "3 eV": 17, "5 eV": 11}, "colour_CIELAB": {"L*": 74, "a*": 0, "b*": 0, "C*": 0}, "sunlight_absorbed_by_an_opaque_piece_percent": 49, "daylight_through_a_10_nm_film_percent": 25, "width_of_hyperbolic_range_eV": 0.0, "absorption_of_a_small_sphere_in_water_um2_per_um3": {"400 to 700 nm": 11, "700 to 1350 nm": 5.6}, "mean_interband_ε2_from_800_to_2500_nm": 28}, "structure": {"cell": {"a": 7.799, "c": 5.526}, "sites": [["Hf", "4d", "1/3", "2/3", 0], ["Hf", "6g", 0.2352, 0, 0.25], ["Si", "6g", 0.5948, 0, 0.25], ["N", "2b", 0, 0, 0]], "relaxed_in": "r²SCAN", "starting_structure": "a calculated one from the Materials Project"}, "ground_state": {"method": "r²SCAN", "program": "dft", "energy_above_hull_meV_per_atom": 0, "magnetic_order": "none"}, "notes_on_the_results": {"notes": ["The free electrons' plasma energy is 2.85 eV (2.4 across c and 3.6 along c). The plasmon is given for light polarised along c, where the crystal conducts best. That polarisation's ε₁ first rises through zero at 0.68 eV, but with an ε₂ of 37 that is too damped to count as a plasmon. The lowest zero that is sharp, or has little loss, is the plasmon at 19.25 eV.", "Up to 8 eV, the mean ε₂ of the transitions between bands has a local peak of 12 at 5.2 eV. For light polarised along c, the ε₂ of the transitions between bands is already over 1 at 0.3 eV, the lowest energy that is looked at, so no onset is given. A clear window, in which it stays under 1 just above the plasmon, is looked for only where the plasmon lies under 5 eV.", "At 633 nm, depending on the polarisation, it reflects 46% across c and 50% along c, a contrast of 4 points.", "The absorption of a small sphere of it in water has no strong, clear peak between 0.5 and 5 eV, but rises to 36 μm² per μm³ by 5 eV. The sphere's plasmon needs ε₁ near −3.5 and a small ε₂.", "From 5.21 eV to 5.93 eV, ε₁ is negative for one polarisation and positive for another, and that is the widest of several such stretches. But to count as hyperbolic it has to be larger in size than ε₂ in both, and no such range is 0.05 eV wide. Within that stretch it comes nearest at 5.38 eV, where ε is 2.2 + 11i across c and −2.6 + 13i along c."]}, "run_times": {"this_property": ["r²SCAN single point with independent-particle optics (18 atoms, 288 k-points, 137 empty bands): 95 min on 16 vCPUs (AMD EPYC)."]}}